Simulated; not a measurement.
{"formula": "C26H34Br4Ru2", "space_group": "P-1", "property": "spin–orbit splittings at the band edges", "method": {"name": "r²SCAN with spin–orbit coupling", "program": "dft", "known_error": "In our tests on 11 semiconductors with no atom heavier than tellurium, r²SCAN's split-off energies were typically 5% under the measured ones (in Carrier and Wei, arXiv:cond-mat/0403409), while its gaps are usually too narrow, and its spin splittings have had only one test against measurement (Sakano et al., arXiv:1205.3005)."}, "notes": ["The bands, and so the gap, were made self-consistent with spin–orbit coupling, with no atom moved.", "The crystal has an inversion, which with time reversal keeps every level twofold, so no band's spins are split.", "Coordinates of k are in the reciprocal axes of the conventional cell.", "The remaining notes are on the crystal's structure and ground state.", "In a crystal of molecules, the gap in r²SCAN+rVV10 was typically 35 to 45% narrower than by G₀W₀ in our tests."], "values": {"r²SCAN_gap_without_the_coupling_eV": 2.31, "r²SCAN_gap_with_the_coupling_eV": 2.27, "valence_top_at": "zone-boundary point k = (0, 0, 0.5)", "conduction_bottom_at": "zone-boundary point k = (0.5, −0.5, 0.5)", "valence_spin_splitting_meV": 0, "valence_spin_splitting_coefficient_α_eV_Å": 0, "conduction_spin_splitting_meV": 0, "conduction_spin_splitting_coefficient_α_eV_Å": 0}, "structure": {"cell": {"a": 8.328, "b": 8.542, "c": 9.802, "alpha": 103.05, "beta": 97.34, "gamma": 99.91}, "sites": [["Ru", "2i", 0.2116, 0.0993, 0.119], ["C", "2i", 0.0123, 0.6003, 0.4059], ["C", "2i", 0.1065, 0.5453, 0.6306], ["C", "2i", 0.1184, 0.6453, 0.5365], ["C", "2i", 0.2184, 0.3625, 0.1709], ["C", "2i", 0.2435, 0.0802, 0.4984], ["C", "2i", 0.2444, 0.3082, 0.2974], ["C", "2i", 0.2836, 0.3779, 0.9299], ["C", "2i", 0.3167, 0.3278, 0.0653], ["C", "2i", 0.3705, 0.2215, 0.3239], ["C", "2i", 0.4001, 0.1686, 0.4598], ["C", "2i", 0.4424, 0.2366, 0.0887], ["C", "2i", 0.4684, 0.1857, 0.2157], ["C", "2i", 0.4863, 0.3195, 0.5802], ["H", "2i", 0.0241, 0.6782, 0.3327], ["H", "2i", 0.1144, 0.4195, 0.1502], ["H", "2i", 0.1877, 0.5829, 0.7333], ["H", "2i", 0.1535, 0.1589, 0.5139], ["H", "2i", 0.1508, 0.3652, 0.8966], ["H", "2i", 0.185, 0.9687, 0.4159], ["H", "2i", 0.1587, 0.325, 0.371], ["H", "2i", 0.2092, 0.7597, 0.5654], ["H", "2i", 0.2741, 0.0482, 0.5991], ["H", "2i", 0.3422, 0.5075, 0.948], ["H", "2i", 0.3327, 0.3051, 0.8449], ["H", "2i", 0.4015, 0.4025, 0.6045], ["H", "2i", 0.4053, 0.6123, 0.4482], ["H", "2i", 0.4848, 0.0839, 0.4436], ["H", "2i", 0.4434, 0.8926, 0.7737], ["H", "2i", 0.4723, 0.718, 0.3241], ["H", "2i", 0.5131, 0.1996, 0.0056], ["Br", "2i", 0.0947, 0.9739, 0.8525], ["Br", "2i", 0.2299, 0.8069, 0.1332]], "relaxed_in": "r²SCAN+rVV10", "starting_structure": "a measured one from the Crystallography Open Database"}, "ground_state": {"method": "r²SCAN+rVV10", "program": "dft", "energy_above_hull_meV_per_atom": 81, "magnetic_order": "none"}, "notes_on_the_results": {"notes": ["Without the coupling, neither edge is a threefold level that lies clear of the other bands, so no split-off energy is given.", "The remaining notes are on the crystal's structure and ground state.", "Its volume ends 6% smaller than in the measured structure from which it began. The calculation leaves out thermal and zero-point expansion."]}, "run_times": {"this_property": ["r²SCAN single point, 2 runs (66 atoms): 17 s (72 k-points) and 18 s (18 k-points) on 16 vCPUs.", "r²SCAN single point with band energies, 3 runs (66 atoms, 18 k-points): from 15 s (bands at 30 k-points) to 18 s (bands at 98 k-points) on 16 vCPUs, summing to 49 s.", "r²SCAN+SOC single point with band energies (66 atoms, 18 k-points, with a search for the band edges over many further k-points): 29 s on 16 vCPUs (AMD EPYC).", "Together these used 30 vCPU-minutes."]}}